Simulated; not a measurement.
{"formula": "Y6AsO12", "space_group": "R-3", "property": "magnetic moments under pressure", "method": {"name": "r²SCAN, from cells of slightly less and more volume with the shape and atoms relaxed, at 0 K", "program": "dft", "known_error": "In our tests of r²SCAN on three strongly magnetic metals, the net moment's fall with pressure was within 12% of the measured one in two of them, but three times too small in YFe₂, and in 29 crystals whose d ln m/d ln V was 1 or more, another meta-GGA found no magnetic order in half, and typically differed by a factor of two in the rest."}, "notes": ["The remaining notes are on the crystal's structure and ground state.", "r²SCAN can give a metal moments that are too large, or that the real one lacks, and can choose the wrong order."], "caution": "Some of these results are doubtful; see the notes after them.", "structure": {"cell": {"a": 9.659, "c": 9.238}, "sites": [["Y", "18f", 0.0516, 0.2609, 0.6517], ["As", "3a", 0, 0, 0], ["O", "18f", 0.0375, 0.2261, 0.4033], ["O", "18f", 0.0438, 0.1821, 0.8922]], "relaxed_in": "r²SCAN", "starting_structure": "a calculated one from the Alexandria database"}, "values": {"log_moment_slope_with_log_volume": 0.18, "hydrostatic_bulk_modulus_GPa": 161}, "ground_state": {"method": "r²SCAN", "program": "dft", "energy_above_hull_meV_per_atom": 69, "magnetic_order": "ferromagnetic"}, "notes_on_the_results": {"notes": ["With 2% less and more volume (steps of 0.02 in ln V), and the shape and atoms relaxed, in the same magnetic order, the pressure changes by +3.37 and −3.06 GPa, which is a bulk modulus of 161 GPa. Each 1% of volume changes a by 0.33% and c by 0.35%.", "The integral of the spin density's size, which is 0.06 μB per atom, changes by −0.36% when squeezed and by +0.38% when stretched, so d ln m/d ln V is 0.18. The net moment doesn't change.", "Its elastic constants didn't settle whether the structure is mechanically stable, and these results are for it with its symmetry kept.", "The remaining notes are on the crystal's structure and ground state.", "The ground state's Fermi level lies about 0.1 eV below a gap of about 4.1 eV, with 1 hole between them for every 19 atoms. The crystal's carriers and moments are those of holes in its anions' p bands. A functional without exact exchange spreads such holes too far, and so can a hybrid on the same symmetric structure. A real crystal would probably trap them, on single anions or in bonds between two, and not be a magnetic metal."]}, "run_times": {"this_property": ["r²SCAN relaxation in a fixed cell, 5 runs (19 atoms, 325 k-points, spin-polarised): from 28 s (2 steps) to 42 s (4 steps) on 16 vCPUs (AMD EPYC), summing to 2.8 min."]}}